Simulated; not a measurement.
{"property": "capture of carriers at a defect's level", "host": "Hf₀.₅Zr₀.₅O₂ in hafnia's polar orthorhombic form, with Hf and Zr in alternate (001) planes", "formula": "HfZrO4", "space_group": "Pc", "defect": "an interstitial O", "symbol": "O_i", "level": "(+2/+1)", "method": "Every value is calculated by DFT, and not measured, in our plane-wave PAW DFT code. Each is under its method's name: the screened hybrid HSE06; DD-r²SCAN, which is r²SCAN with a share of 1/ε∞ = 0.205 of unscreened exact exchange; the middle-range hybrid HISS; or plain r²SCAN, whose gap is too narrow. The cell has 144 sites, on r²SCAN's lattice, with one mean-value k-point and smooth cutoffs centred on 510 eV (HSE06 and HISS) and 540 eV (DD-r²SCAN and r²SCAN). Each charge's start came from a search of many sites, shapes and spins in r²SCAN and HSE06, on an earlier build. HSE06 relaxed those starts. To find two states that a downhill path joins, one charge's structure is then given the other charge and relaxed. Each method relaxed both states at those spins, and followed each along the line through the minima, with closed shells kept unpolarised. Lower electronic states were searched for at both minima's structures, and not at the other points. The points take a looser SCF tolerance than the default, which moved a test's energy by under 0.2 meV. Where the carrier leaves its orbital on the defect, the difference of the two curves is extended as a straight line. Levels have Kumagai and Oba's correction (Phys. Rev. B 89, 195205), and count from that method's own band edges. The ions beyond the cell are added, as a second vibration that a point charge displaces, to the relaxation energies, Huang–Rhys factors, light, barriers and cross-sections. Cross-sections follow Alkauskas, Yan and Van de Walle (Phys. Rev. B 90, 075202), on each method's anharmonic curves. All take HSE06's electron–phonon coupling with the bands within 26 meV of the edge, uncorrected for the cell's charge, and a point charge's Sommerfeld factor at HSE06's harmonic mean mass. That analysis is by our own code. There is no spin–orbit coupling, dispersion term, vibrational entropy or narrowing of the gap by vibrations.", "lab_check": {"result": "This kind missed most of the marks that were set before it was compared with measurements. Only its levels passed. The figures are HSE06's, mostly for Si, Ge and GaN, and no gate oxide or silicon nitride was checked.", "levels": "Passed in HSE06 and DD-r²SCAN, and missed in the other two. 55 of 57 were found, and missed by 0.13 eV on average (10% of the gap), and by up to 0.67. DD-r²SCAN's missed by 0.13, HISS's by 0.18 and r²SCAN's by 0.28. Differences within a host missed by 0.14 eV, which is 90% of their mean size, though those over 0.2 eV had the right sign in 93% of pairs. The only three in oxides (Ga₂O₃ and ZnO) were all about 0.4 eV too shallow (34 to 71% of their depth). HSE06's gaps of GaN and AlN are 8% too narrow, and the other hybrids' 5 to 16% too wide. Oxides' gaps may be further off.", "relaxation_energies": "Missed. 20 were too large by 0.17 eV on average (53% of the measured mean), as an offset and not a factor, and the other hybrids' were larger still. In GaN about 0.07 eV of that comes from how the measured ones are defined. Changes within a host were good to 28%, and those over 0.1 eV had the right sign in 96% of pairs. Ten phonon energies were 37% too low, largely as they leave out the ions beyond the cell.", "light": "Missed. All 16 energies were too low, by 0.45 eV on average (17%; DD-r²SCAN's missed by 12% and HISS's by 11%) and by up to 1.3 in ZnO, though changes over 0.2 eV within a host all had the right sign. Ten widths in GaN were within 11% on average, but their order was unreliable.", "cross_sections": "Missed badly. 30 of 44 got a value. The 16 that release under three times their relaxation energy were off by a median factor of 10, and by up to 10⁵. The other 14 were off by a median factor of about 6,000, and by up to 10¹⁰ or more, nearly all too low, as were all 7 at attractive centres.", "barriers": "Missed. The cross-sections' own had a value for only 11, which missed by 0.02 eV on average, or as much as their size. Of the 16 classical barriers on the curves, 8 were under 0.1 eV, and the rest were 0.12 to 2.3 eV. So a high barrier or a small cross-section here doesn't show that the real capture is slow."}, "known_error": "A random sample, of 69 levels of 25 defects, was repeated in HSE06 in a cell about twice as large, at one k-point. In gaps over 2 eV the levels moved by 0.3% of the gap on average, the relaxation energies by 1.5% of their mean and the barriers by 5% of theirs. In narrower gaps those were 1.3%, 7% and 27%, the last mostly in a few cases. Cross-sections typically moved under twofold, but at worst by over 10⁵ (in Ge). By the later, fuller set of those repeats, about one in nine distances between the minima, and one in seven Huang–Rhys factors, moved by 10% or more. Searching 26 crossings in all coordinates changed their barriers by about 20% of their mean, and lowered 5 by over 0.1 eV. In a small cell, VASP's HSE06 repeated 172 sums of the two relaxation energies to 0.3% of their mean in the wider gaps, and to 0.5% in the narrower. In one more it ended in another electronic state, and was 55% higher. A barrier that rests on an extended curve is rough. Searching 61 defects again, with three times the random moves, found a lower state at 7 of their 183 stable charges (4%).", "definitions": "Q is the mass-weighted distance along the straight line from the higher charge's minimum (x = 0) to the lower's (x = 1). A charge's relaxation energy is its energy at the other's structure above its own minimum. Its phonon energy is from the cell's curvature along Q about that minimum, and its Huang–Rhys factor counts the phonons in its relaxation. A barrier on the curves is the least classical energy at which the two states meet, with the carrier at its band's edge. Tunnelling or a crossing off the line can make a real activation energy far lower, and a repulsive centre's field adds to it. Marcus's is (released − λ)²/4λ, for the mean relaxation energy λ, where the two are within twofold. A capture is inverted if it releases more than the final charge's relaxation energy. Light's energies are vertical ones, between the level and that band's edge. They're given where they lie in the gap and both charges keep the carrier on the defect, and don't show that it glows. A width is at half height, for a Gaussian. It takes one vibration along the line for all those in the cell, and so is narrower than they would give wherever soft and stiff ones both take part. A cross-section is for direct capture by many phonons alone, into one final structure, and is the coefficient over √(3kT/m), with the density-of-states mass. It leaves out capture through excited or hydrogen-like states, other vibrations, Auger capture and light, so a real one can be far larger. The carrier is taken to be in its band, though many oxides trap holes by themselves. A host's atom between the sites, with an empty site beside it, has sometimes just swung aside by about 1 Å, with its bonds whole. A small v is a vacancy.", "notes_with_values_in_HSE06_unless_they_name_another_method": ["In this host HSE06 traps a hole with no defect, about 0.35 eV from its band's edge. So a defect binds one only by as much as its level is deeper than that.", "Some of these results are doubtful; see the notes after them."], "band_gap_eV": {"HSE06": 5.62, "DD-r²SCAN": 6.33, "HISS": 6.49, "r²SCAN": 4.47}, "level_above_valence_band_eV": {"HSE06": 0.4, "DD-r²SCAN": 0.58, "HISS": 0.87, "r²SCAN": -0.53}, "distance_between_the_minima_u½Å": {"HSE06": 5.47, "DD-r²SCAN": 5.45, "HISS": 5.57, "r²SCAN": 5.15}, "longest_move_of_an_atom_Å": {"HSE06": 0.67, "DD-r²SCAN": 0.67, "HISS": 0.69, "r²SCAN": 0.66}, "part_of_each_relaxation_energy_from_ions_beyond_the_cell_eV": 0.29, "states": [{"charge": 2, "net_spin_μB": 0, "structure_in_HSE06": "One O lies between the sites, with 2 O at 1.41 to 1.44 Å, 1 Zr at 2.20 Å and 1 Hf at 2.22 Å. Of the host's other atoms, these have drawn together: O–Hf from 3.44 to 2.72 Å. Of the host's other atoms, these have drawn apart: Hf–O from 2.13 to 3.03 Å.", "relaxation_is_a_rough_one_from_an_extended_curve_in": "HSE06, DD-r²SCAN and r²SCAN", "relaxation_energy_eV": {"HSE06": 1.54, "DD-r²SCAN": 1.57, "HISS": 2.19, "r²SCAN": 1.02}, "phonon_energy_meV": {"HSE06": 59, "DD-r²SCAN": 59, "HISS": 69, "r²SCAN": 45}, "Huang_Rhys_factor": {"HSE06": 25.0, "DD-r²SCAN": 25.0, "HISS": 31.0, "r²SCAN": 20.0}}, {"charge": 1, "net_spin_μB": 1, "structure_in_HSE06": "One O lies 0.72 Å from a 3-fold site of O, with 1 O at 1.30 Å, 1 Hf at 2.15 Å and 1 Zr at 2.20 Å. Of the host's other atoms, these have drawn together: O–Hf from 3.44 to 2.87 Å. Of the host's other atoms, these have drawn apart: Hf–O from 2.13 to 3.02 Å.", "relaxation_energy_eV": {"HSE06": 4.27, "DD-r²SCAN": 4.35, "HISS": 4.87, "r²SCAN": 3.56}, "phonon_energy_meV": {"HSE06": 28, "DD-r²SCAN": 29, "HISS": 31, "r²SCAN": 24}, "Huang_Rhys_factor": {"HSE06": 150.0, "DD-r²SCAN": 150.0, "HISS": 150.0, "r²SCAN": 140.0}}], "electron_capture": {"reaction": "O_i(+2) + e⁻ → O_i(+1)", "centre": "attractive", "energy_released_eV": {"HSE06": 5.22, "DD-r²SCAN": 5.75, "HISS": 5.63, "r²SCAN": 4.99}, "barrier_rests_on_an_extended_curve_in": "HSE06, DD-r²SCAN, HISS and r²SCAN", "barrier_on_the_curves_eV": {"HSE06": 0.09, "DD-r²SCAN": "0.2 to 0.3, by where the extension begins", "HISS": 0.06, "r²SCAN": "0.1 to 0.3, by where the extension begins"}, "emitted_light_eV": {"HSE06": 0.95, "DD-r²SCAN": 1.4, "HISS": 0.75, "r²SCAN": 1.43}, "its_width_at_0_K_eV": {"DD-r²SCAN": 1.02, "r²SCAN": 1.01}, "doubts_on_the_cross_section": "In HSE06 and HISS the curves cross close to the minimum at which the coupling was taken, where a coupling that is linear in the move vanishes, so the cross-section may be off tenfold or more, mostly by being too small.", "direct_multiphonon_cross_section_at_300_K_cm²": {"HSE06": 1.1e-14, "HISS": 1.3e-14}, "its_range_among_the_hybrids_in_decades": 0.1, "in_HSE06": {"coupling_eV_per_u½Å": 0.15, "coupling_taken_at": "O_i(+2)", "Sommerfeld_factor_at_300_K": 18.0, "coefficient_at_300_K_cm³_per_s": 9.2e-08, "cross_section_cm²": {"150 K": 1.6e-14, "450 K": 9.7e-15}, "its_activation_energy_near_300_K_eV": -0.01}}, "hole_capture": {"reaction": "O_i(+1) + h⁺ → O_i(+2)", "centre": "repulsive", "energy_released_eV": {"HSE06": 0.4, "DD-r²SCAN": 0.58, "HISS": 0.87, "r²SCAN": -0.53}, "absorbed_light_that_frees_the_carrier_eV": {"HSE06": 4.67, "DD-r²SCAN": 4.93, "HISS": 5.74, "r²SCAN": 3.04}, "direct_multiphonon_cross_section_at_300_K_cm²": {"HSE06": 1.2e-24, "DD-r²SCAN": 5.6e-23, "HISS": "under 1e-24", "r²SCAN": "under 1e-24"}, "in_HSE06": {"coupling_eV_per_u½Å": 0.019, "coupling_taken_at": "O_i(+2)", "Sommerfeld_factor_at_300_K": 0.016, "coefficient_at_300_K_cm³_per_s": 9.2e-18, "cross_section_cm²": {"150 K": "under 1e-24", "450 K": 7.9e-22}}}, "agreement_between_methods": {"the_level_lies": {"in the gap's lower half": "HSE06, DD-r²SCAN and HISS", "outside the gap": "r²SCAN"}, "the_lower_barrier_on_the_curves_is": {"the electron's": "HSE06 and HISS"}, "the_electron's_capture_is": {"inverted": "HSE06, DD-r²SCAN, HISS and r²SCAN"}, "the_hole's_capture_is": {"not inverted": "HSE06, DD-r²SCAN, HISS and r²SCAN"}, "range_of_λ_among_the_hybrids_as_percent_of_its_mean": 20}, "atoms_in_HSE06": {"orbital_that_takes_the_carrier": "By Löwdin's projections at x = 0.5 and one k-point, which can make like atoms differ, it has 32% on O3 (mostly p), 32% on O1 (mostly p) and 14% on O2 (mostly p), and 2% on the half of the atoms that is furthest from the defect.", "bonds_and_near_distances_that_change_most_Å_from_+2_to_+1": ["O1–O3 1.441 → 2.454", "Hf3–O1 3.615 → 3.012", "Zr3–O1 3.352 → 2.998", "Hf2–O3 2.406 → 2.148", "Zr2–O3 2.237 → 2.034", "O2–Hf4 2.718 → 2.867"], "columns": "atom | place at x = 0, in Å from the defect's middle | move to x = 1, in Å | moments at x = 0 and 1, in μB | Bader charges likewise", "nearest_atoms": ["O1 | 0.00 0.00 0.00 | 0.66 0.07 -0.12 | 0.00 0.46 | -0.25 -0.39", "O2 | 0.76 -0.32 1.14 | 0.23 0.05 -0.06 | 0.00 0.36 | -0.62 -0.45", "O3 | -1.38 0.21 0.37 | -0.32 0.24 0.10 | 0.00 0.03 | -0.68 -1.35", "Zr1 | 0.13 1.71 1.38 | -0.14 -0.08 -0.10 | 0.00 0.00 | 2.69 2.71", "Hf1 | 0.34 -1.45 -1.64 | 0.04 0.01 0.01 | 0.00 0.01 | 2.76 2.75", "O4 | -0.57 0.30 -2.27 | 0.03 0.00 0.05 | 0.00 0.00 | -1.35 -1.36", "O5 | -0.97 -2.33 -0.19 | 0.06 0.07 0.01 | 0.00 0.00 | -1.38 -1.39", "O6 | 2.07 -0.30 -2.08 | 0.05 0.01 -0.10 | 0.00 0.03 | -1.38 -1.36", "Hf2 | -2.23 1.45 -1.51 | 0.02 -0.06 0.12 | 0.00 0.00 | 2.78 2.79", "Zr2 | -2.61 -1.48 1.18 | 0.06 0.20 -0.03 | 0.00 0.00 | 2.73 2.74", "Zr3 | 2.82 -1.36 1.20 | 0.08 -0.04 0.03 | 0.00 0.01 | 2.73 2.72", "Hf3 | 3.04 1.38 -1.39 | 0.00 0.01 -0.02 | 0.00 0.00 | 2.79 2.79", "Hf4 | 0.43 -1.27 3.67 | 0.01 -0.02 0.04 | 0.00 0.00 | 2.80 2.79"]}, "curves_in_HSE06": {"columns": "x | Q in u½Å | the cell's energy in eV above its own minimum, of O_i(+2) | of O_i(+1). Brackets mark a point that the curve leaves out, as one charge's electrons are changing their state there or before it, and a dash one that wasn't obtained.", "points": ["-0.33 | -1.83 | 2.678 | –", "-0.27 | -1.46 | 1.452 | –", "-0.19 | -1.05 | 0.614 | –", "-0.16 | -0.86 | 0.379 | (5.154)", "0.00 | 0.00 | 0.000 | 3.980", "0.17 | 0.91 | 0.198 | 2.210", "0.33 | 1.82 | 0.527 | 1.099", "0.50 | 2.73 | 0.801 | 0.535", "0.67 | 3.65 | 0.990 | 0.250", "0.83 | 4.56 | 1.104 | 0.073", "1.00 | 5.47 | (1.190) | 0.000", "1.24 | 6.78 | (1.424) | 0.184", "1.43 | 7.82 | (1.829) | 0.603", "1.65 | 9.04 | (2.603) | 1.396", "1.89 | 10.34 | (3.763) | 2.594"]}, "host_crystal": {"primitive_cell_Å": ["0.0000 5.0511 0.0000", "-0.0077 0.0000 5.0781", "5.2654 0.0000 -0.0080"], "supercell_matrix": [[-2, 1, -1], [1, -2, -1], [-1, -2, 1]], "nearest_image_Å": 12.5, "means_over_directions_in_r²SCAN": {"optical_permittivity": 4.88, "static_permittivity": 23.6, "mean_longitudinal_optical_phonon_meV": 83}, "masses_of_one_band_and_valley_in_HSE06": {"electron": {"density_of_states": 1.8, "harmonic_mean": 1.8}, "hole": {"density_of_states": 2.5, "harmonic_mean": 1.7}}}, "notes_on_the_results": {"notes_with_values_in_HSE06_unless_they_name_another_method": ["This O_i(+2) lies 0.69 eV above the lowest that was found at that charge, and so is metastable. The level between the two charges' lowest states is at 1.09 eV from the valence band's edge.", "At the other charge's structure O_i(+2) has a lower electronic state than the one whose values are given: by 0.85 eV in HISS (net spin 0 μB).", "O_i(+1) is never the lowest charge (a negative U), by at least 0.14 eV: +2 and 0 are equal at 0.96 eV from the valence band's edge.", "In HSE06, DD-r²SCAN, HISS and r²SCAN an atom moves by over 0.6 Å, so one straight vibration describes the change only roughly.", "In r²SCAN the level lies outside the gap, so one of the two charges would give up its carrier to a band.", "With no defect, this host traps two holes in HSE06 as an O–O bond, and this level is little deeper than that, if at all. "]}, "run_times": ["HSE06 relaxation and search for lower electronic states in our DFT code, 2 runs (145 atoms): 33 to 43 s each on one H200.", "HSE06 relaxation and search for lower electronic states in our DFT code, 2 runs (145 atoms): 28 to 40 s each on one H100.", "HSE06 in our DFT code: both charges' relaxations, the points of both curves, and the searches for lower electronic states (145 atoms): 288 s on one H100.", "HSE06 relaxation of the perfect supercell, and band edges in the primitive cell, in our DFT code (144 atoms): 24 s on one H200.", "HSE06 electron–phonon couplings with the band edges in our DFT code (145 atoms): 61 s on one H100.", "DD-r²SCAN in our DFT code: both charges' relaxations, the points of both curves, and the searches for lower electronic states (145 atoms): 387 s on one H100.", "DD-r²SCAN relaxation of the perfect supercell, and band edges in the primitive cell, in our DFT code (144 atoms): 24 s on one H200.", "HISS in our DFT code: both charges' relaxations, the points of both curves, and the searches for lower electronic states (145 atoms): 507 s on one H100.", "HISS relaxation of the perfect supercell, and band edges in the primitive cell, in our DFT code (144 atoms): 34 s on one H200.", "r²SCAN in our DFT code: both charges' relaxations, the points of both curves, and the searches for lower electronic states (145 atoms): 1,221 s on 32 vCPUs (AMD EPYC 9755).", "r²SCAN relaxation of the perfect supercell, and band edges in the primitive cell, in our DFT code (144 atoms): 17 s on 32 vCPUs (AMD EPYC)."]}